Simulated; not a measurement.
{"formula": "KNiGa2(PO4)3·2H2O", "space_group": "C2/c", "property": "orbital make-up of the electronic states", "method": {"name": "r²SCAN+U (U = 2.4 eV on Ni), with Löwdin's projections of the states", "program": "our DFT code", "known_error": "In our tests on eleven compounds of Cr to Ni, VASP's U, which acts on other orbitals than our DFT code's, gave the d states 1 to 9 points more of the valence edge, in one made the lowest empty state another band's, and moved the d states' centre up by up to 0.4 eV and the anion's p down by up to 0.6 in the five where those were compared, while another choice of orbitals often changes a share by 10 to 60% of itself."}, "notes": ["Our DFT code projects the states on free atoms' orbitals, made orthogonal by Löwdin's method, and our own script averages over energy, so counts and shares are approximate.", "A shell's centre is the mean energy of the middle 80% of its filled states, over all its element's atoms, and its marks are the means around their 10% and 90% points. Its count includes its share of the bonds, so a formally empty shell has one too.", "What a shell has below the lowest energy that is counted, as in the 2s bands of N, O and F, is left out, so its count can be short.", "Energies are from the valence-band top, and states are counted down to −12 eV, or −17 for K 3p and Ga 4s. A shell may have gaps between its marks, so its centre is a mean and needn't be a level. Weight in a distant band can pull a mark far out, and the centre too.", "The U lowers the filled states of the shell that it acts on and raises the empty ones, so these figures depend on its size.", "The shares of the highest filled and the lowest empty state are means over any states that are degenerate with them. Those within 0.3 eV can differ, since a flatter band nearby can outweigh that state.", "The rest of the states lies in shells that aren't named, such as most elements' outer s, or in no orbital, as between the atoms. Most metals' empty p shells aren't projected on, so their neighbours' counts and shares take in part of that weight.", "The remaining notes are on the crystal's structure and ground state.", "In our tests on oxides of divalent Mn or Ni, the gap in r²SCAN with a U was mostly too narrow, by up to 1.8 eV.", "r²SCAN+U can choose the wrong magnetic order, or give one to a crystal that really has none."], "caution": "The crystal's structure or ground state is in some doubt; see the notes after the results.", "structure": {"cell": {"a": 13.237, "b": 10.138, "c": 8.839, "beta": 107.56}, "sites": [["K", "4e", 0, 0.1356, 0.25], ["Ni", "4e", 0, 0.7748, 0.25], ["Ga", "8f", 0.172, 0.4248, 0.5687], ["H", "8f", 0.1403, 0.2763, 0.0462], ["H", "8f", 0.1436, 0.128, 0.9975], ["P", "4e", 0, 0.5014, 0.25], ["P", "8f", 0.2095, 0.1265, 0.6806], ["O", "8f", 0.0576, 0.4086, 0.3852], ["O", "8f", 0.0737, 0.4007, 0.7004], ["O", "8f", 0.099, 0.1005, 0.6905], ["O", "8f", 0.0966, 0.2037, 0.9878], ["O", "8f", 0.2049, 0.4098, 0.1606], ["O", "8f", 0.2243, 0.0426, 0.5433], ["O", "8f", 0.2372, 0.2716, 0.6591]], "relaxed_in": "r²SCAN+U (U = 2.4 eV on Ni)", "starting_structure": "a measured one from the Crystallography Open Database"}, "values": {"filled_shells": {"K 3p": {"electrons_per_atom": 6.0, "centre_eV": -11.43, "lower_mark_eV": -11.5, "upper_mark_eV": -11.4}, "Ni 3d": {"electrons_per_atom": 8.2, "centre_eV": -2.04, "lower_mark_eV": -4.7, "upper_mark_eV": -0.3}, "Ga 4s": {"electrons_per_atom": 0.5, "centre_eV": -7.69, "lower_mark_eV": -9.4, "upper_mark_eV": -4.0}, "Ga 4p": {"electrons_per_atom": 0.8, "centre_eV": -5.33, "lower_mark_eV": -8.1, "upper_mark_eV": -2.5}, "H 1s": {"electrons_per_atom": 0.4, "centre_eV": -7.03, "lower_mark_eV": -7.8, "upper_mark_eV": -4.1}, "P 3p": {"electrons_per_atom": 1.1, "centre_eV": -5.23, "lower_mark_eV": -7.0, "upper_mark_eV": -2.8}, "O 2p": {"electrons_per_atom": 5.0, "centre_eV": -3.16, "lower_mark_eV": -7.0, "upper_mark_eV": -0.7}}, "shares_within_0.3_eV_of_the_valence_band_top_percent": {"O 2p": 77, "Ni 3d": 21, "the rest": 2}, "shares_within_0.3_eV_of_the_conduction_band_bottom_percent": {"Ni 3d": 85, "O 2p": 8, "P 3p": 1, "the rest": 4}, "shares_of_the_highest_filled_state_percent": {"O 2p": 81, "Ni 3d": 16, "the rest": 2}, "shares_of_the_lowest_empty_state_percent": {"Ni 3d": 84, "O 2p": 7, "P 3p": 2, "Ga 4s": 1, "the rest": 5}, "other_spins_edge_below_the_valence_band_top_eV": 0.14, "other_spins_edge_above_the_conduction_band_bottom_eV": 0.18, "top_and_bottom_have_opposite_spins": true}, "ground_state": {"method": "r²SCAN+U", "program": "our DFT code", "energy_above_hull_meV_per_atom": 0, "magnetic_order": "ferromagnetic", "kind_of_order_is_decided_in_this_method": false}, "notes_on_the_results": {"notes": ["The highest energy at which K 3p holds most of the states is −11.39 eV, and the next band begins 1.55 eV above that.", "The remaining notes are on the crystal's structure and ground state.", "The magnetic order is undecided, since the lowest states are too close to rank with confidence.", "The gap depends on the order: in r²SCAN+U and on the same k-points, another state, with opposed spins and no net moment, has a gap that is 0.06 eV wider."]}, "run_times": {"this_property": ["Our DFT code, r²SCAN+U single point with density of states (50 atoms, 48 k-points, 7×7×7 k-mesh for the density of states, spin-polarised): 7.6 min on 16 vCPUs (AMD EPYC)."]}}